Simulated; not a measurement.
{"step": "CH3* → CH2* + H*", "face": "Ir(211)", "about": "Part of a network of reactions for the thermal atomic layer deposition of Ir on itself. The slab was cut from the crystal at rev-vdW-DF2's lattice (a = 3.859 Å), and is 8.5 Å thick, with its lowest 50% of atoms held. It has (111) terraces three atoms wide, between (100) steps. In rev-vdW-DF2's tests of this slab with Cl, CO and an adatom, a finer k-mesh than the energies' moved an energy of adsorption by up to 0.008 eV (0.4%), a wider cell (where the site was the same) by 0.009 eV (0.5%), and more held layers by 0.02 eV (1.2%), where the percentages are of those energies' mean size.", "method": "Plane-wave PAW DFT in our DFT code. rev-vdW-DF2 made the structures and vibrations, from starts that learned potentials proposed, and r²SCAN+rVV10, optB88-vdW and RPBE are single points on those structures. optB88-vdW is close kin to rev-vdW-DF2, so their agreement shows little, and RPBE has no dispersion, so it binds large fragments too weakly. A star marks what is adsorbed. Each fragment is alone in its cell on a clean face, where a film that grows is crowded and rough. Energies are electronic, with no zero-point energy unless they say so. The slab is Ir72, with its lowest 36 atoms held, in a cell of 1.09 nm² by 25 Å, with a dipole correction. Its k-mesh is 2×2 shifted for structures and 3×3 shifted for energies, which are extrapolated from a Gaussian smearing of 0.2 eV. Each energy had a search for lower electronic states. rev-vdW-DF2's also tested for a magnet, and the other methods have spin only where it found one. Wavenumbers are with the slab held still, so by the reduced mass the stretch of a bond to one of its atoms is too low, by up to about half where that atom is much the lighter. Reactants and products are each at their lowest found, and apart, from runs that aren't among those timed here. Atoms count as bonded within 1.22 times the sum of their covalent radii plus 0.1 Å, and hollows of different stacking aren't told apart.", "search": "The learned potential PET-MAD began 18 scans and 40 guesses with the bonds half made, and refined the lowest, which it also tried at 24 other places. Another learned potential climbed from 32 copies of the lowest tops. DFT tried 1 of the lowest paths, and a lower one may exist. Moves between sites and conformers are taken to be faster than the step. One calculator jumped between all these structures, which is the likely cause of any warning on its trajectory's energy.", "known_errors": ["Against 15 barriers of small molecules on Ru, Rh, Ir and NiAl, derived from measurements (three are those of functionals that match molecular beams, one of them RPBE), the mean absolute error was 0.41 eV (46% of the mean size) in rev-vdW-DF2, 0.50 (55%) in r²SCAN+rVV10, 0.35 (39%) in optB88-vdW and 0.16 (18%) in RPBE. On average rev-vdW-DF2 put the 7 from the gas 0.56 eV (77%) too low, the 5 splittings on the surface 0.29 eV (31%) too low and the 3 recombinations 0.28 eV (22%) too high. In rev-vdW-DF2, 29 differences between them of over 0.2 eV (0.87 on average) were 58% off, and 86% had the right sign. So rev-vdW-DF2 missed our pass mark (0.2 eV and 25%, with differences under 50% off and 85% right in sign). RPBE met it. Trends between faces are barely tested. No measured case had a halogen, a precursor or a large ligand, or was on Mo or a silicide.", "A random 162 steps were searched again on PET-MAD alone, about three times as hard and from another seed. In rev-vdW-DF2 its top was over 0.1 eV lower (about 14% of a typical barrier) in 24, and that much higher in 11. Only 10 of the lower ones were converged saddles that lead to the products, and those were at most 0.5 eV lower.", "As a test of the program alone, VASP made r²SCAN+rVV10 single points on the same structures for 1099 steps of smaller fragments without spin. Its barriers differed from our DFT code's by a mean 0.004 eV (0.6% of their mean size), and by at most 0.03."], "outcome": "The top is a saddle that was converged on DFT's forces, with a negative curvature along its mode. DFT relaxations from its two sides gave the structures before and after it. Those could stop at 0.05 eV/Å, so either may be a shelf and no true minimum.", "top_above_the_reactants_eV": {"rev-vdW-DF2": 0.16, "r²SCAN+rVV10": 0.15, "optB88-vdW": 0.18, "RPBE": 0.17, "range": "0.03 eV, 18% of their mean size (0.03 eV without RPBE)"}, "reaction_energy_eV": {"rev-vdW-DF2": -0.44, "r²SCAN+rVV10": -0.48, "optB88-vdW": -0.43, "RPBE": -0.4, "range": "0.08 eV, 18% of their mean size (0.05 eV without RPBE)", "signs": "agree"}, "rates": {"about": "By transition-state theory, at kT/h over the highest in free energy of the top and the two sides, with no tunnelling, diffusion or count of equivalent paths. Where two fragments meet, a constant is per site, and is to be multiplied by both coverages. The adsorbate's atoms vibrate harmonically on a rigid slab, with imaginary modes and those under 50 cm⁻¹ raised to that, which understates the entropy of what is loosely bound.", "°C": [200, 300, 400], "forward": {"rev-vdW-DF2_zero_point_change_to_the_top_eV": -0.09, "rev-vdW-DF2_prefactor_over_the_top_at_300_°C_per_s": "8.5e+12", "log10_rate_constant_per_s": {"rev-vdW-DF2": [12.1, 12.3, 12.5], "r²SCAN+rVV10": [12.2, 12.4, 12.5], "optB88-vdW": [11.9, 12.2, 12.3], "RPBE": [12.0, 12.2, 12.4], "range": [0.3, 0.2, 0.2], "range_without_RPBE": [0.3, 0.2, 0.2]}}, "backward": {"rev-vdW-DF2_zero_point_change_to_the_top_eV": 0.0, "rev-vdW-DF2_prefactor_over_the_top_at_300_°C_per_s": "1.3e+13", "log10_rate_constant_per_s": {"rev-vdW-DF2": [6.7, 7.8, 8.7], "r²SCAN+rVV10": [6.3, 7.6, 8.4], "optB88-vdW": [6.6, 7.8, 8.6], "RPBE": [6.9, 8.1, 8.8], "range": [0.6, 0.5, 0.4], "range_without_RPBE": [0.4, 0.2, 0.3]}}}, "in_rev-vdW-DF2": {"apart": {"CH3*": "C to 2 Ir; H to 1 Ir", "CH2*": "C to 2 Ir", "H*": "H to 2 Ir"}, "along_the_path": {"before": {"eV_against_the_top_on_the_structures_mesh": -0.16, "parting_C1–H2_Å": 1.19, "bonded": "C to 2 Ir; H to 1 Ir"}, "top": {"eV_against_the_top_on_the_structures_mesh": 0.0, "parting_C1–H2_Å": 1.57, "bonded": "C to 2 Ir; H to 1 Ir"}, "after": {"eV_against_the_top_on_the_structures_mesh": -0.57, "parting_C1–H2_Å": 2.82, "bonded": "C to 2 Ir; H to 2 Ir"}}, "at_the_top": {"bonds_to_the_slab_Å": {"C1–Ir(s)": [2.05, 2.18], "H2–Ir(s)": [1.65]}, "own_bonds_Å": {"C1–H3": 1.1, "C1–H4": 1.1}, "bader_charge_e": -0.16, "bader_charges_e": {"C1": -0.28, "H2": -0.0, "H3": 0.06, "H4": 0.06}, "work_function_eV": {"clean": 5.53, "with_it": 5.21}, "d_band_centre_of_the_bonded_atoms_when_clean_eV": -1.9, "largest_move_of_a_slab_atom_Å": 0.1, "wavenumbers_cm-1": "769i 97 248 330 561 661 915 993 1332 1952 2947 3027", "structure_Å": "C1 0.00 0.00 1.65; H2 1.18 -1.03 1.72; H3 -0.55 -0.52 2.44; H4 0.60 0.84 2.04; Ir(s) 0.95 -1.20 0.09; Ir(s) -1.20 0.50 0.05"}}, "run_times": ["a search for a fragment's poses with the learned potential PET-MAD (76 atoms): 138 s on 16 vCPUs (Intel Xeon).", "a search for a step's saddles with the learned potential PET-MAD (76 atoms): 1,129 s on 16 vCPUs (AMD EPYC).", "rev-vdW-DF2 search for a saddle and its ends in our DFT code, with the learned potential PET-MAD choosing the steps (76 atoms): 339 s on 16 vCPUs (AMD EPYC).", "rev-vdW-DF2 relaxation of a slab in our DFT code (72 atoms): 37 s on 16 vCPUs (AMD EPYC).", "rev-vdW-DF2 single point on a slab in our DFT code, with a search for lower electronic states, 3 runs (72 to 76 atoms): 23 to 691 s each on 16 vCPUs (AMD EPYC, Intel Xeon).", "r²SCAN+rVV10 single point on a slab in our DFT code, with a search for lower electronic states, 2 runs (72 to 76 atoms): 120 to 627 s each on 16 vCPUs (AMD EPYC, Intel Xeon).", "optB88-vdW single point on a slab in our DFT code, with a search for lower electronic states, 2 runs (72 to 76 atoms): 48 to 51 s each on 16 vCPUs (AMD EPYC).", "RPBE single point on a slab in our DFT code, with a search for lower electronic states, 2 runs (72 to 76 atoms): 37 to 75 s each on 16 vCPUs (AMD EPYC).", "searches for saddles and their ends with a learned potential, and not DFT (76 atoms): 23 s on one shared H100.", "rev-vdW-DF2 force constants of an adsorbate by finite differences in our DFT code (76 atoms): 1,605 s on 16 vCPUs (Intel Xeon)."]}